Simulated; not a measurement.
{"formula": "Cs2PtC2", "space_group": "P-3m1", "property": "refractive index and optical absorption", "method": {"name": "r²SCAN by independent particles, moved to HSE06's gap, without excitons, local fields, phonons or spin–orbit coupling", "program": "dft", "known_error": "In our tests on 54 crystals with direct gaps over 1.2 eV, it missed the refractive index measured below the gap by 3% on average, while Abbe numbers were about a quarter too high, and absorption near the edge was often only half the measured."}, "notes": ["If p, d or f levels of Pt form a band edge, spin–orbit coupling mixes them, which can shrink the spread between polarisations.", "The onsets share the error of HSE06's gap. In our tests on nine compounds of Pd, Pt or Ir without moments, none an oxide, fluoride or chloride, HSE06 missed the measured gap by 0.3 eV on average, either way.", "The remaining notes are on the crystal's structure and ground state.", "In an intermetallic compound, boride, carbide or silicide of a transition metal, the gap in r²SCAN can be too wide as well as too narrow.", "With spin–orbit coupling a gap in r²SCAN is usually too narrow, so it needn't be nearer the real one than the gap without."], "caution": "Some of these results are doubtful; see the notes after them.", "structure": {"cell": {"a": 5.69, "c": 5.216}, "sites": [["Cs", "2d", "1/3", "2/3", 0.2757], ["Pt", "1a", 0, 0, 0], ["C", "2c", 0, 0, 0.3786]], "relaxed_in": "r²SCAN", "starting_structure": "a measured one from the Crystallography Open Database"}, "values": {"refractive_index_at_long_wavelengths": 2.4, "electronic_permittivity": 6.06, "refractive_index_at_589_nm": 3.72, "refractive_index_at_589_nm_by_polarisation": {"across c": 2.21, "along c": 6.74}, "birefringence_at_long_wavelengths": 1.173, "birefringence_at_589_nm": 4.523, "abbe_number": null, "onset_of_direct_absorption_at_1_per_μm_eV": 2.0, "onset_above_band_gap_eV": 0.07, "onset_of_direct_absorption_at_10_per_μm_eV": 2.05, "direct_absorption_at_589_nm_per_μm": 18, "efficiency_of_an_ideal_solar_cell_0.5_μm_thick_by_direct_absorption_percent": 21.9}, "ground_state": {"method": "r²SCAN", "program": "dft", "energy_above_hull_meV_per_atom": 0, "magnetic_order": "none"}, "notes_on_the_results": {"notes": ["Every transition is moved up by 0.56 eV, which makes the least direct gap 2.00 eV, as in HSE06. The band gap in HSE06 is 1.93 eV, and without phonons nothing is absorbed between the two.", "The transition across r²SCAN's least direct gap, at A, is allowed: its Kane energy 2|p|²/m is 2.76 eV, as a mean over polarisations (0.00 across c and 8.3 along c). Several states lie at each end, and the Kane energy is summed over those at one end.", "Some polarisation reaches 1 per μm at 2.00 eV, and at 2.09 eV all of them do, a spread of 0.10 eV. By axis, it is first reached at 2.09 eV across c and 2.00 eV along c.", "Up to 9 eV, the mean ε₂, smoothed, has peaks of 12 at 2.2 eV, 5.7 at 4.4 eV, 3.2 at 5.6 eV and 2.8 at 9.0 eV.", "Light of 589 nm lies above the direct gap, so the index there is the real part of a complex one, which we haven't tested and which can change fast with the wavelength. The mean index doesn't rise from 656 nm to 486, where it is 3.08 and 2.55, so it has no Abbe number.", "The mean indices, the absorption, its onsets and the efficiency are from n and k averaged over the three principal polarisations, whose permittivities are the eigenvalues of the complex tensor. The electronic permittivity is the mean of those eigenvalues in the static limit, and so needn't be the mean index squared. At 589 nm the three polarisations have indices of 2.21, 2.21 and 6.74, and coefficients 4πk/λ of 1.3, 1.3 and 51 per μm. Where the polarisations differ much, a real film or powder can be far from their mean, depending on its grains' size and orientation.", "Sunlight (AM1.5G) offers 16.3 mA/cm² above the band gap of 1.93 eV, of which a film 500 nm thick on a mirror, with no reflection at its front, absorbs 14.7 by direct transitions. With only the radiative loss of a perfect absorber with that gap, a film's efficiency would be 21.9%.", "Spin–orbit coupling, which is left out, narrows the least direct gap by 0.42 eV, and may move the onsets by as much. A solar cell's efficiency could be far from this one."]}, "run_times": {"this_property": ["HSE06 single point with band energies (5 atoms, 5×5×5 k-mesh, bands at 9 k-points): 15 s on 16 vCPUs (AMD EPYC).", "r²SCAN single point with independent-particle optics, 2 runs (5 atoms, 150 k-points): 6 s (1 k-point for the optics, 14 empty bands) and 2.3 min (32 empty bands) on 4 vCPUs (AMD EPYC).", "Together these used 14 vCPU-minutes."]}}